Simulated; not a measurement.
{"series": "Core levels after adsorption of N2O on the bare nonpolar faces of hexagonal semiconductors", "what_changes": "the compound", "about": "These values are gathered from the members' own records, and the series may have further members that aren't given here. A pair of members is compared in the methods that have both. The methods disagree on it if two put it in opposite orders, each by more than any stated margin, and it's otherwise too close to tell if one is within that margin. Signs are counted likewise. A percentage is null where the mean size is within the margin. Agreement between methods doesn't show that they're right.", "quantities": [{"quantity": "O 1s binding energy from the clean face's vacuum level, in eV", "methods_and_checks": ["Plane-wave PAW DFT in VASP 6.6.1, as the difference of total energies with and without a core hole, corrected on a surface for the hole's periodic images. Each functional takes the same structure, which r²SCAN+rVV10 in our DFT code relaxed, mostly from a learned potential's proposal. Each element's binding energies are tied to one measured line, so the functionals' agreement on their size shows little, and it's their changes between members that test them. The runs have a frozen core, and on our test molecules r²SCAN's 2p shifts of Al, Si, P and S were on average 6 to 7% larger than all-electron PySCF's, by up to 0.6 eV, and some metals' were off by as large a share or more. A small shift whose initial- and final-state parts nearly cancel can be off by a larger one. A member with unlike atoms of an element gives the sort that its note names. Unless the quantity names an element, that atom can be of another element from one member to the next, as the one that binds comes first. Outside metals each face has its own zero, its vacuum level, so a change of binding energy between faces includes that of their potentials, and spectra wouldn't show it as it stands. Members can differ in their site and coverage, and their own records have the known errors."], "members": [{"member": "bare AlN(10-10)", "note": "1s of O in N2O, bonded to N, and to Al of the surface; its sort is unchecked against measurements", "r²SCAN": 536.48, "HSE06": 536.44, "PBEsol": 536.62}, {"member": "bare GaN(10-10)", "note": "1s of O in N2O, bonded to N, and to Ga of the surface; its sort is unchecked against measurements", "r²SCAN": 536.4, "HSE06": 536.36, "PBEsol": 536.57}], "agreement": {"margin": 0.1, "all methods": {"on_each_member's_sign": {"agree": 2, "disagree": 0}, "on_each_pair's_order": {"agree": 0, "disagree": 0, "too_close_to_tell": 1}}, "HSE06 against r²SCAN": {"on_each_member's_sign": {"agree": 2, "disagree": 0}, "on_each_pair's_order": {"agree": 0, "disagree": 0, "too_close_to_tell": 1}, "mean_difference": -0.04, "mean_absolute_difference_as_percent_of_the_mean_size": 0.0, "mean_absolute_difference_in_changes_between_members_as_percent_of_their_mean_size": null}, "PBEsol against r²SCAN": {"on_each_member's_sign": {"agree": 2, "disagree": 0}, "on_each_pair's_order": {"agree": 0, "disagree": 0, "too_close_to_tell": 1}, "mean_difference": 0.155, "mean_absolute_difference_as_percent_of_the_mean_size": 0.0, "mean_absolute_difference_in_changes_between_members_as_percent_of_their_mean_size": null}}}, {"quantity": "shift from free N2O's O bonded to N, in eV", "methods_and_checks": ["Plane-wave PAW DFT in VASP 6.6.1, as the difference of total energies with and without a core hole, corrected on a surface for the hole's periodic images. Each functional takes the same structure, which r²SCAN+rVV10 in our DFT code relaxed, mostly from a learned potential's proposal. Each element's binding energies are tied to one measured line, so the functionals' agreement on their size shows little, and it's their changes between members that test them. The runs have a frozen core, and on our test molecules r²SCAN's 2p shifts of Al, Si, P and S were on average 6 to 7% larger than all-electron PySCF's, by up to 0.6 eV, and some metals' were off by as large a share or more. A small shift whose initial- and final-state parts nearly cancel can be off by a larger one. A member with unlike atoms of an element gives the sort that its note names. Unless the quantity names an element, that atom can be of another element from one member to the next, as the one that binds comes first. Outside metals each face has its own zero, its vacuum level, so a change of binding energy between faces includes that of their potentials, and spectra wouldn't show it as it stands. Members can differ in their site and coverage, and their own records have the known errors."], "members": [{"member": "bare AlN(10-10)", "note": "1s of O in N2O, bonded to N, and to Al of the surface; counted from free N2O's O bonded to N; its sort is unchecked against measurements", "r²SCAN": -5.33, "HSE06": -5.24, "PBEsol": -5.2}, {"member": "bare GaN(10-10)", "note": "1s of O in N2O, bonded to N, and to Ga of the surface; counted from free N2O's O bonded to N; its sort is unchecked against measurements", "r²SCAN": -5.41, "HSE06": -5.33, "PBEsol": -5.25}], "agreement": {"margin": 0.1, "all methods": {"on_each_member's_sign": {"agree": 2, "disagree": 0}, "on_each_pair's_order": {"agree": 0, "disagree": 0, "too_close_to_tell": 1}}, "HSE06 against r²SCAN": {"on_each_member's_sign": {"agree": 2, "disagree": 0}, "on_each_pair's_order": {"agree": 0, "disagree": 0, "too_close_to_tell": 1}, "mean_difference": 0.085, "mean_absolute_difference_as_percent_of_the_mean_size": 1.6, "mean_absolute_difference_in_changes_between_members_as_percent_of_their_mean_size": null}, "PBEsol against r²SCAN": {"on_each_member's_sign": {"agree": 2, "disagree": 0}, "on_each_pair's_order": {"agree": 0, "disagree": 0, "too_close_to_tell": 1}, "mean_difference": 0.145, "mean_absolute_difference_as_percent_of_the_mean_size": 2.7, "mean_absolute_difference_in_changes_between_members_as_percent_of_their_mean_size": null}}}, {"quantity": "N 1s binding energy from the clean face's vacuum level, in eV", "methods_and_checks": ["Plane-wave PAW DFT in VASP 6.6.1, as the difference of total energies with and without a core hole, corrected on a surface for the hole's periodic images. Each functional takes the same structure, which r²SCAN+rVV10 in our DFT code relaxed, mostly from a learned potential's proposal. Each element's binding energies are tied to one measured line, so the functionals' agreement on their size shows little, and it's their changes between members that test them. The runs have a frozen core, and on our test molecules r²SCAN's 2p shifts of Al, Si, P and S were on average 6 to 7% larger than all-electron PySCF's, by up to 0.6 eV, and some metals' were off by as large a share or more. A small shift whose initial- and final-state parts nearly cancel can be off by a larger one. A member with unlike atoms of an element gives the sort that its note names. Unless the quantity names an element, that atom can be of another element from one member to the next, as the one that binds comes first. Outside metals each face has its own zero, its vacuum level, so a change of binding energy between faces includes that of their potentials, and spectra wouldn't show it as it stands. Members can differ in their site and coverage, and their own records have the known errors."], "members": [{"member": "bare AlN(10-10)", "note": "1s of N in N2O, bonded to N, and to N of the surface; its sort is unchecked against measurements", "r²SCAN": 404.91, "HSE06": 405.01, "PBEsol": 404.98}, {"member": "bare GaN(10-10)", "note": "1s of N in N2O, bonded to N, and to N of the surface; its sort is unchecked against measurements", "r²SCAN": 404.71, "HSE06": 404.81, "PBEsol": 404.77}], "agreement": {"margin": 0.1, "all methods": {"on_each_member's_sign": {"agree": 2, "disagree": 0}, "on_each_pair's_order": {"agree": 1, "disagree": 0}}, "HSE06 against r²SCAN": {"on_each_member's_sign": {"agree": 2, "disagree": 0}, "on_each_pair's_order": {"agree": 1, "disagree": 0}, "mean_difference": 0.1, "mean_absolute_difference_as_percent_of_the_mean_size": 0.0, "mean_absolute_difference_in_changes_between_members_as_percent_of_their_mean_size": 0.0}, "PBEsol against r²SCAN": {"on_each_member's_sign": {"agree": 2, "disagree": 0}, "on_each_pair's_order": {"agree": 1, "disagree": 0}, "mean_difference": 0.065, "mean_absolute_difference_as_percent_of_the_mean_size": 0.0, "mean_absolute_difference_in_changes_between_members_as_percent_of_their_mean_size": 5.0}}}, {"quantity": "shift from free N2O's N bonded to N, in eV", "methods_and_checks": ["Plane-wave PAW DFT in VASP 6.6.1, as the difference of total energies with and without a core hole, corrected on a surface for the hole's periodic images. Each functional takes the same structure, which r²SCAN+rVV10 in our DFT code relaxed, mostly from a learned potential's proposal. Each element's binding energies are tied to one measured line, so the functionals' agreement on their size shows little, and it's their changes between members that test them. The runs have a frozen core, and on our test molecules r²SCAN's 2p shifts of Al, Si, P and S were on average 6 to 7% larger than all-electron PySCF's, by up to 0.6 eV, and some metals' were off by as large a share or more. A small shift whose initial- and final-state parts nearly cancel can be off by a larger one. A member with unlike atoms of an element gives the sort that its note names. Unless the quantity names an element, that atom can be of another element from one member to the next, as the one that binds comes first. Outside metals each face has its own zero, its vacuum level, so a change of binding energy between faces includes that of their potentials, and spectra wouldn't show it as it stands. Members can differ in their site and coverage, and their own records have the known errors."], "members": [{"member": "bare AlN(10-10)", "note": "1s of N in N2O, bonded to N, and to N of the surface; counted from free N2O's N bonded to N; its sort is unchecked against measurements", "r²SCAN": -3.61, "HSE06": -3.72, "PBEsol": -3.49}, {"member": "bare GaN(10-10)", "note": "1s of N in N2O, bonded to N, and to N of the surface; counted from free N2O's N bonded to N; its sort is unchecked against measurements", "r²SCAN": -3.81, "HSE06": -3.92, "PBEsol": -3.7}], "agreement": {"margin": 0.1, "all methods": {"on_each_member's_sign": {"agree": 2, "disagree": 0}, "on_each_pair's_order": {"agree": 1, "disagree": 0}}, "HSE06 against r²SCAN": {"on_each_member's_sign": {"agree": 2, "disagree": 0}, "on_each_pair's_order": {"agree": 1, "disagree": 0}, "mean_difference": -0.11, "mean_absolute_difference_as_percent_of_the_mean_size": 3.0, "mean_absolute_difference_in_changes_between_members_as_percent_of_their_mean_size": 0.0}, "PBEsol against r²SCAN": {"on_each_member's_sign": {"agree": 2, "disagree": 0}, "on_each_pair's_order": {"agree": 1, "disagree": 0}, "mean_difference": 0.115, "mean_absolute_difference_as_percent_of_the_mean_size": 3.1, "mean_absolute_difference_in_changes_between_members_as_percent_of_their_mean_size": 5.0}}}, {"quantity": "shift from free N2O's N bonded to N and O, in eV", "methods_and_checks": ["Plane-wave PAW DFT in VASP 6.6.1, as the difference of total energies with and without a core hole, corrected on a surface for the hole's periodic images. Each functional takes the same structure, which r²SCAN+rVV10 in our DFT code relaxed, mostly from a learned potential's proposal. Each element's binding energies are tied to one measured line, so the functionals' agreement on their size shows little, and it's their changes between members that test them. The runs have a frozen core, and on our test molecules r²SCAN's 2p shifts of Al, Si, P and S were on average 6 to 7% larger than all-electron PySCF's, by up to 0.6 eV, and some metals' were off by as large a share or more. A small shift whose initial- and final-state parts nearly cancel can be off by a larger one. A member with unlike atoms of an element gives the sort that its note names. Unless the quantity names an element, that atom can be of another element from one member to the next, as the one that binds comes first. Outside metals each face has its own zero, its vacuum level, so a change of binding energy between faces includes that of their potentials, and spectra wouldn't show it as it stands. Members can differ in their site and coverage, and their own records have the known errors."], "members": [{"member": "bare AlN(10-10)", "note": "1s of N in N2O, bonded to N and O; counted from free N2O's N bonded to N and O; its own record has a doubt; its sort is unchecked against measurements. Its energy was slow to settle, probably as electrons drifted into a level that the hole pulls down, so every functional's value may include some or all of that transfer.", "r²SCAN": -7.06, "HSE06": -7.13, "PBEsol": -6.83}, {"member": "bare GaN(10-10)", "note": "1s of N in N2O, bonded to N and O; counted from free N2O's N bonded to N and O; its own record has a doubt; its sort is unchecked against measurements. Its energy was slow to settle, probably as electrons drifted into a level that the hole pulls down, so every functional's value may include some or all of that transfer.", "r²SCAN": -7.2, "HSE06": -7.26, "PBEsol": -6.95}], "agreement": {"margin": 0.1, "all methods": {"on_each_member's_sign": {"agree": 2, "disagree": 0}, "on_each_pair's_order": {"agree": 1, "disagree": 0}}, "HSE06 against r²SCAN": {"on_each_member's_sign": {"agree": 2, "disagree": 0}, "on_each_pair's_order": {"agree": 1, "disagree": 0}, "mean_difference": -0.065, "mean_absolute_difference_as_percent_of_the_mean_size": 0.9, "mean_absolute_difference_in_changes_between_members_as_percent_of_their_mean_size": 7.1}, "PBEsol against r²SCAN": {"on_each_member's_sign": {"agree": 2, "disagree": 0}, "on_each_pair's_order": {"agree": 1, "disagree": 0}, "mean_difference": 0.24, "mean_absolute_difference_as_percent_of_the_mean_size": 3.4, "mean_absolute_difference_in_changes_between_members_as_percent_of_their_mean_size": 14.3}}}, {"quantity": "shift from the substrate's own line, of a surface atom that the species has changed, in eV", "methods_and_checks": ["Plane-wave PAW DFT in VASP 6.6.1, as the difference of total energies with and without a core hole, corrected on a surface for the hole's periodic images. Each functional takes the same structure, which r²SCAN+rVV10 in our DFT code relaxed, mostly from a learned potential's proposal. Each element's binding energies are tied to one measured line, so the functionals' agreement on their size shows little, and it's their changes between members that test them. The runs have a frozen core, and on our test molecules r²SCAN's 2p shifts of Al, Si, P and S were on average 6 to 7% larger than all-electron PySCF's, by up to 0.6 eV, and some metals' were off by as large a share or more. A small shift whose initial- and final-state parts nearly cancel can be off by a larger one. A member with unlike atoms of an element gives the sort that its note names. Unless the quantity names an element, that atom can be of another element from one member to the next, as the one that binds comes first. Outside metals each face has its own zero, its vacuum level, so a change of binding energy between faces includes that of their potentials, and spectra wouldn't show it as it stands. Members can differ in their site and coverage, and their own records have the known errors."], "members": [{"member": "bare AlN(10-10)", "note": "2p3/2 of surface Al bonded to 3 N, and to O of the species; its sort is unchecked against measurements", "r²SCAN": 0.72, "HSE06": 0.77, "PBEsol": 0.67}, {"member": "bare GaN(10-10)", "note": "2p3/2 of surface Ga bonded to 3 N, and to O of the species; its sort is unchecked against measurements", "r²SCAN": 0.42, "HSE06": 0.49, "PBEsol": 0.39}], "agreement": {"margin": 0.1, "all methods": {"on_each_member's_sign": {"agree": 2, "disagree": 0}, "on_each_pair's_order": {"agree": 1, "disagree": 0}}, "HSE06 against r²SCAN": {"on_each_member's_sign": {"agree": 2, "disagree": 0}, "on_each_pair's_order": {"agree": 1, "disagree": 0}, "mean_difference": 0.06, "mean_absolute_difference_as_percent_of_the_mean_size": 10.5, "mean_absolute_difference_in_changes_between_members_as_percent_of_their_mean_size": 6.7}, "PBEsol against r²SCAN": {"on_each_member's_sign": {"agree": 2, "disagree": 0}, "on_each_pair's_order": {"agree": 1, "disagree": 0}, "mean_difference": -0.04, "mean_absolute_difference_as_percent_of_the_mean_size": 7.0, "mean_absolute_difference_in_changes_between_members_as_percent_of_their_mean_size": 6.7}}}]}